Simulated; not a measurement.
{"formula": "Na4Mn3TaS8", "space_group": "R-3m", "property": "plasma frequency and Fermi velocity", "method": {"name": "r²SCAN", "program": "The DFT code and BoltzTraP2 26.3.1", "known_error": "In our tests on 28 metals, its plasma frequencies missed the measured ones by 13% in the median and were mostly too high, most of all in the magnets Fe and FeSn, at 1.7 and 2.6 times the measured."}, "notes": ["BoltzTraP2 interpolated the bands from 531 irreducible k-points. The sums over the Fermi surface are at 300 K, without spin–orbit coupling, averaged over magnetic domains. The plasma frequency is Drude's, unscreened. All electrons are taken to have one mean free path λ, which isn't calculated. Correlations that make electrons heavier are left out.", "These are the figures of the magnetic order that is given, and can change much with that order.", "The remaining notes are on the crystal's structure and ground state.", "Without a U, r²SCAN can turn an insulating sulfide or selenide with moments into a metal, as r²SCAN did GaV₄S₈ in our tests, though most such metals had no gap in HSE06 either.", "r²SCAN can give a metal moments that are too large, or that the real one lacks, and can choose the wrong order."], "caution": "The crystal's structure or ground state is in some doubt; see the notes after the results.", "values": {"plasma_frequency_eV": 1.57, "rms_fermi_velocity_1e5_m_per_s": 2.39, "resistivity_times_mean_free_path_1e-16_ohm_m2": 51.5, "lowest_plasma_frequency_eV": 0.56, "highest_plasma_frequency_eV": 1.89, "resistivity_times_mean_free_path_along_best_axis_1e-16_ohm_m2": 36.6, "resistivity_times_mean_free_path_along_worst_axis_1e-16_ohm_m2": 272, "spin_polarisation_of_current_percent": 21}, "structure": {"cell": {"a": 7.385, "c": 19.463}, "sites": [["Na", "3a", 0, 0, 0], ["Na", "9e", 0.5, 0, 0], ["Mn", "9d", 0.5, 0, 0.5], ["Ta", "3b", 0, 0, 0.5], ["S", "6c", 0, 0, 0.2317], ["S", "18h", 0.1596, 0.8404, 0.5716]], "relaxed_in": "r²SCAN", "starting_structure": "a calculated one from the Alexandria database"}, "ground_state": {"method": "r²SCAN", "program": "dft", "energy_above_hull_meV_per_atom": 29, "magnetic_order": "ferrimagnetic", "kind_of_order_is_decided_in_this_method": false}, "notes_on_the_results": {"notes": ["The plasma frequency is 1.89 eV in the ab plane and 0.56 along c, with a root mean square of 1.57.", "The resistivity times λ is 36.6 × 10⁻¹⁶ Ω m² in the ab plane and 272 along c, with a harmonic mean of 51.5.", "The mean plasma frequency is 1.22 eV for the majority spin and 0.99 eV for the minority spin, which add in squares. In these sums the two spins have 0.21 and 0.10 states per eV and atom, with root-mean-square velocities of 2.26 and 2.62 × 10⁵ m/s. With one relaxation time, the current's spin polarisation is 21%, in favour of the majority spin.", "The remaining notes are on the crystal's structure and ground state.", "The magnetic order is undecided, since the lowest states are too close to rank with confidence."]}, "run_times": {"this_property": ["r²SCAN single point with band energies, 5 runs (16 atoms, 784 k-points, spin-polarised): from 88 s (bands at 93 k-points) to 3.2 min (bands at 320 k-points) on 16 vCPUs (Intel Xeon), summing to 11 min.", "BoltzTraP2, band interpolation and Boltzmann transport, 3 runs (16 atoms, 6 bands): from 3 s (93 irreducible k-points) to 7 s (531 irreducible k-points) on 4 vCPUs (AMD EPYC), summing to 13 s.", "Together these used 3.0 vCPU-hours."]}}